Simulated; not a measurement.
{"formula": "La2NbPt3Si4", "space_group": "P-4m2", "property": "orbital make-up of the electronic states", "method": {"name": "r²SCAN, with Löwdin's projections of the states", "program": "our DFT code", "known_error": "In our tests on 61 crystals, our DFT code and VASP agreed within 0.05 eV on a centre and 1 point on a share nine times in ten, but another choice of orbitals often changes a share by 10 to 60% of itself, and typically moves a centre by 0.1 eV, or by 0.3 for an early metal's d and 0.7 for a metal's p."}, "notes": ["Our DFT code projects the states on free atoms' orbitals, made orthogonal by Löwdin's method, and our own script averages over energy, so counts and shares are approximate.", "A shell's centre is the mean energy of the middle 80% of its filled states, over all its element's atoms, and its marks are the means around their 10% and 90% points. Its count includes its share of the bonds, so a formally empty shell has one too.", "Energies are from the Fermi level, and states are counted down to −12 eV, or −17 for La 5d, Nb 4d and Si 3p. A shell may have gaps between its marks, so its centre is a mean and needn't be a level. Weight in a distant band can pull a mark far out, and the centre too.", "Densities of states are of both spins, and are converged to about 5%, except beside narrow peaks and in dips. Those at the Fermi level are averaged over about 0.1 eV, so beside a steep edge they take in its tail.", "The rest of the states lies in shells that aren't named, such as most elements' outer s, or in no orbital, as between the atoms. Most metals' empty p shells aren't projected on, so their neighbours' counts and shares take in part of that weight.", "The d shell of La is wide enough to take in part of the neighbours' states, so its weight in the filled states and at the Fermi level can be too high.", "The f shell of La is empty in the free atom, so its count is mixed in from other states, and its weight in the filled states and at the Fermi level depends much on the projection.", "These states are calculated without spin–orbit coupling, which would split Pt 5d."], "caution": "The crystal's structure or ground state is in some doubt; see the notes after the results.", "structure": {"cell": {"a": 4.273, "c": 10.299}, "sites": [["La", "2g", 0, 0.5, 0.2623], ["Nb", "1a", 0, 0, 0], ["Pt", "1b", 0.5, 0.5, 0], ["Pt", "2g", 0, 0.5, 0.6152], ["Si", "1c", 0.5, 0.5, 0.5], ["Si", "1d", 0, 0, 0.5], ["Si", "2g", 0, 0.5, 0.8596]], "relaxed_in": "r²SCAN", "starting_structure": "a calculated one from the Alexandria database"}, "values": {"filled_shells": {"La 5d": {"electrons_per_atom": 2.2, "centre_eV": -2.95, "lower_mark_eV": -8.0, "upper_mark_eV": -0.5}, "La 4f": {"electrons_per_atom": 0.2, "centre_eV": -2.06, "lower_mark_eV": -5.7, "upper_mark_eV": -0.4}, "Nb 4d": {"electrons_per_atom": 4.3, "centre_eV": -2.24, "lower_mark_eV": -6.1, "upper_mark_eV": -0.5}, "Pt 5d": {"electrons_per_atom": 8.9, "centre_eV": -4.26, "lower_mark_eV": -6.2, "upper_mark_eV": -2.1}, "Si 3p": {"electrons_per_atom": 2.8, "centre_eV": -3.57, "lower_mark_eV": -6.9, "upper_mark_eV": -0.8}}, "states_at_the_fermi_level_per_eV_per_atom": 0.37, "mean_states_per_eV_per_atom_in_ranges_from_the_fermi_level": {"−1.5 to 0 eV": 0.52, "−0.3 to 0 eV": 0.31, "0 to 0.3 eV": 0.53, "0 to 1.5 eV": 0.46}, "shares_at_the_fermi_level_percent": {"Nb 4d": 39, "La 5d": 18, "Si 3p": 18, "Pt 5d": 13, "La 4f": 3, "the rest": 9}, "states_at_the_fermi_level_per_eV_per_atom_of_its_element": {"La 5d": 0.34, "La 4f": 0.049, "Nb 4d": 1.46, "Pt 5d": 0.16, "Si 3p": 0.17}}, "ground_state": {"method": "r²SCAN", "program": "our DFT code", "energy_above_hull_meV_per_atom": 47, "magnetic_order": "antiferromagnetic", "kind_of_order_is_decided_in_this_method": false}, "notes_on_the_results": {"notes": ["Within 1.5 eV of the Fermi level the density of states, per eV and atom and averaged over about 0.1 eV, is highest (0.77) at +0.80 eV. It stays above half of that from +0.58 to +1.13 eV. Within 1.5 eV of the Fermi level it is lowest (0.15) at the upper end of that range.", "The remaining notes are on the crystal's structure and ground state.", "The magnetic order is undecided, since the lowest states are too close to rank with confidence. Only some starts reach its moments, and DFT often gives such a metal moments that the real one lacks, so this one's may not be real."]}, "run_times": {"this_property": ["Our DFT code, r²SCAN single point with density of states, 3 runs (20 atoms, 900-point k-mesh for the density of states, spin-polarised): from 1.7 min (192 k-points) to 2.7 min (507 k-points) on 16 vCPUs (AMD EPYC), summing to 7.0 min."]}}